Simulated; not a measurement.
{"formula": "ZrPtZn5", "space_group": "P4/mmm", "property": "electric field gradients and quadrupole couplings", "method": {"name": "r²SCAN", "program": "dft", "known_error": "These runs use's own PAW data, which differ from the ground state's."}, "notes": ["The gradients are for atoms at rest. Vzz is the tensor's principal value of largest size. A coupling is the size of eQVzz/h, for the isotope's tabulated quadrupole moment Q (Stone, IAEA, INDC(NDS)-0833, 2021). A site's number counts its element's sites in the structure's order.", "Spin–orbit coupling is left out, which can move the gradients at and beside Pt. In our tests it moved some heavy elements' by next to nothing, and Bi's in Bi₂Se₃ by over half.", "We haven't compared a gradient at Pt with measurement, so the known error doesn't cover it."], "caution": "Some of these results are doubtful; see the notes after them.", "structure": {"cell": {"a": 4.293, "c": 6.323}, "sites": [["Zr", "1a", 0, 0, 0], ["Pt", "1b", 0, 0, 0.5], ["Zn", "1c", 0.5, 0.5, 0], ["Zn", "4i", 0, 0.5, 0.285]], "relaxed_in": "r²SCAN", "starting_structure": "a calculated one from the Alexandria database"}, "values": {"sites": {"Zr": {"Vzz_1e21_V_per_m2": -5.47, "asymmetry": 0.0, "isotope": "91Zr", "quadrupole_coupling_size_MHz": 23.3, "highest_NQR_line_MHz": 6.99}, "Pt": {"Vzz_1e21_V_per_m2": -17.1, "asymmetry": 0.0, "Vzz_axis": "along c"}, "Zn1": {"Vzz_1e21_V_per_m2": 7.32, "asymmetry": 0.0, "isotope": "67Zn", "quadrupole_coupling_size_MHz": 21.6, "highest_NQR_line_MHz": 6.47}, "Zn2": {"Vzz_1e21_V_per_m2": -7.13, "asymmetry": 0.97, "isotope": "67Zn", "quadrupole_coupling_size_MHz": 21.0, "highest_NQR_line_MHz": 5.59}}}, "ground_state": {"method": "r²SCAN", "program": "dft", "energy_above_hull_meV_per_atom": 25, "magnetic_order": "none"}, "notes_on_the_results": {"notes": ["By Löwdin's projections in the DFT code, Pt's d orbitals hold 9.33 electrons, and dxy + dx²−y² − (dxz + dyz)/2 − dz² is +0.10, with z along the axis of Vzz. These counts move charge from anions to cations, so they compare only between sites with like neighbours, and to about 0.03 electron. A positive imbalance makes Vzz more positive, but uneven p orbitals, which aren't counted, often outweigh it.", "The gradient at Pt is what is left of large parts that cancel.", "At Zr, Zn1 and Zn2, a coarser mesh of k-points may change the gradient by up to a quarter, or by 0.04 × 10²¹ V/m² where it is small.", "Where the asymmetry is near 1, Vzz's sign and axis say little."]}, "run_times": {"this_property": ["r²SCAN single point with electric field gradients (7 atoms, 3,388 k-points): 73 s on 4 vCPUs (Intel Xeon).", "r²SCAN single point with electric field gradients on a coarser k-mesh as a check (7 atoms, 1,620 k-points): 19 s on 4 vCPUs (Intel Xeon).", "r²SCAN single point (7 atoms, 720 k-points): 14 s on 4 vCPUs (AMD EPYC).", "Together these used 7.1 vCPU-minutes."]}}